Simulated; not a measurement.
{"series": "Responses to fields and strains: Hf0.5Zr0.5O2 with 2 X on cation sites, 1 Si on cation sites and 1 anion vacancy, in a cell of 32 formula units, stress-free", "what_changes": "the element X", "about": "These values are gathered from the members' own records, and the series may have further members that aren't given here. A pair of members is compared in the methods that have both. The methods disagree on it if two put it in opposite orders, each by more than any stated margin, and it's otherwise too close to tell if one is within that margin. Signs are counted likewise. A percentage is null where the mean size is within the margin. Agreement between methods doesn't show that they're right.", "quantities": [{"quantity": "the polar phase's mean static permittivity", "methods_and_checks": ["DFT, for one domain at 0 K, from structures that the learned potential PET-MAD proposed. Each functional has its own relaxations. Against measurements, the static permittivity of stress-free cells in r²SCAN+rVV10 had errors of −31 to +145% (8 values) in HfO2 and its alloys and −11 to +27% (6 values) in ZrO2 and its alloys."], "members": [{"member": "Al", "note": "In r²SCAN+rVV10, r²SCAN and HSE06 the polar cell lies 25 to 28% of the way from the pure phase to the tetragonal phase, so its piezoelectric constants can be far from an undistorted one's.", "r²SCAN+rVV10": 28.2, "r²SCAN": 28.5, "PBEsol": 30.0, "LDA": 28.3, "HSE06": 27.4}, {"member": "La", "r²SCAN+rVV10": 24.0, "r²SCAN": 25.0, "PBEsol": 25.7, "LDA": 24.4, "HSE06": 24.4}, {"member": "Gd", "r²SCAN+rVV10": 24.5, "r²SCAN": 25.0, "PBEsol": 25.8, "LDA": 24.6, "HSE06": 23.6}], "agreement": {"margin": 0.3, "all methods": {"on_each_member's_sign": {"agree": 3, "disagree": 0}, "on_each_pair's_order": {"agree": 2, "disagree": 1}}, "r²SCAN against r²SCAN+rVV10": {"on_each_member's_sign": {"agree": 3, "disagree": 0}, "on_each_pair's_order": {"agree": 2, "disagree": 0, "too_close_to_tell": 1}, "mean_difference": 0.6, "mean_absolute_difference_as_percent_of_the_mean_size": 2.3, "mean_absolute_difference_in_changes_between_members_as_percent_of_their_mean_size": 16.7}, "PBEsol against r²SCAN+rVV10": {"on_each_member's_sign": {"agree": 3, "disagree": 0}, "on_each_pair's_order": {"agree": 2, "disagree": 0, "too_close_to_tell": 1}, "mean_difference": 1.6, "mean_absolute_difference_as_percent_of_the_mean_size": 6.3, "mean_absolute_difference_in_changes_between_members_as_percent_of_their_mean_size": 11.9}, "LDA against r²SCAN+rVV10": {"on_each_member's_sign": {"agree": 3, "disagree": 0}, "on_each_pair's_order": {"agree": 2, "disagree": 0, "too_close_to_tell": 1}, "mean_difference": 0.2, "mean_absolute_difference_as_percent_of_the_mean_size": 0.8, "mean_absolute_difference_in_changes_between_members_as_percent_of_their_mean_size": 7.1}, "HSE06 against r²SCAN+rVV10": {"on_each_member's_sign": {"agree": 3, "disagree": 0}, "on_each_pair's_order": {"agree": 2, "disagree": 1}, "mean_difference": -0.433, "mean_absolute_difference_as_percent_of_the_mean_size": 2.7, "mean_absolute_difference_in_changes_between_members_as_percent_of_their_mean_size": 31.0}}}, {"quantity": "the polar phase's e33, in C/m²", "methods_and_checks": ["DFT, for one domain at 0 K, from structures that the learned potential PET-MAD proposed. Each functional has its own relaxations. Signs are for an axis along the polarisation, as counted from the fluorite structure. This quantity wasn't checked against measurements in HfO2 or ZrO2."], "members": [{"member": "Al", "note": "In r²SCAN+rVV10, r²SCAN and HSE06 the polar cell lies 25 to 28% of the way from the pure phase to the tetragonal phase, so its piezoelectric constants can be far from an undistorted one's.", "r²SCAN+rVV10": -1.64, "r²SCAN": -1.59, "PBEsol": -1.57, "LDA": -1.46, "HSE06": -1.67}, {"member": "La", "r²SCAN+rVV10": -1.11, "r²SCAN": -1.01, "PBEsol": -1.05, "LDA": -1.26, "HSE06": -1.04}, {"member": "Gd", "r²SCAN+rVV10": -0.76, "r²SCAN": -0.63, "PBEsol": -0.65, "LDA": -0.92, "HSE06": -0.73}], "agreement": {"margin": 0.015, "all methods": {"on_each_member's_sign": {"agree": 3, "disagree": 0}, "on_each_pair's_order": {"agree": 3, "disagree": 0}}, "r²SCAN against r²SCAN+rVV10": {"on_each_member's_sign": {"agree": 3, "disagree": 0}, "on_each_pair's_order": {"agree": 3, "disagree": 0}, "mean_difference": 0.0933, "mean_absolute_difference_as_percent_of_the_mean_size": 8.0, "mean_absolute_difference_in_changes_between_members_as_percent_of_their_mean_size": 9.1}, "PBEsol against r²SCAN+rVV10": {"on_each_member's_sign": {"agree": 3, "disagree": 0}, "on_each_pair's_order": {"agree": 3, "disagree": 0}, "mean_difference": 0.08, "mean_absolute_difference_as_percent_of_the_mean_size": 6.8, "mean_absolute_difference_in_changes_between_members_as_percent_of_their_mean_size": 5.7}, "LDA against r²SCAN+rVV10": {"on_each_member's_sign": {"agree": 3, "disagree": 0}, "on_each_pair's_order": {"agree": 3, "disagree": 0}, "mean_difference": -0.0433, "mean_absolute_difference_as_percent_of_the_mean_size": 14.0, "mean_absolute_difference_in_changes_between_members_as_percent_of_their_mean_size": 38.6}, "HSE06 against r²SCAN+rVV10": {"on_each_member's_sign": {"agree": 3, "disagree": 0}, "on_each_pair's_order": {"agree": 3, "disagree": 0}, "mean_difference": 0.0233, "mean_absolute_difference_as_percent_of_the_mean_size": 3.7, "mean_absolute_difference_in_changes_between_members_as_percent_of_their_mean_size": 11.4}}}, {"quantity": "the polar phase's d33 with its plane clamped, in pm/V", "methods_and_checks": ["DFT, for one domain at 0 K, from structures that the learned potential PET-MAD proposed. Each functional has its own relaxations. Signs are for an axis along the polarisation, as counted from the fluorite structure. This quantity wasn't checked against measurements in HfO2 or ZrO2."], "members": [{"member": "Al", "note": "In r²SCAN+rVV10, r²SCAN and HSE06 the polar cell lies 25 to 28% of the way from the pure phase to the tetragonal phase, so its piezoelectric constants can be far from an undistorted one's. The polar phase's softest strain has a modulus of 30 GPa in r²SCAN+rVV10, 29 GPa in r²SCAN, 20 GPa in PBEsol, 34 GPa in LDA and 23 GPa in HSE06, so the constants d that involve it are uncertain.", "r²SCAN+rVV10": -4.53, "r²SCAN": -4.0, "PBEsol": -5.26, "LDA": -4.13, "HSE06": -4.1}, {"member": "La", "r²SCAN+rVV10": -3.29, "r²SCAN": -3.08, "PBEsol": -3.27, "LDA": -3.71, "HSE06": -3.2}, {"member": "Gd", "r²SCAN+rVV10": -1.81, "r²SCAN": -1.43, "PBEsol": -1.5, "LDA": -2.24, "HSE06": -1.74}], "agreement": {"margin": 0.05, "all methods": {"on_each_member's_sign": {"agree": 3, "disagree": 0}, "on_each_pair's_order": {"agree": 3, "disagree": 0}}, "r²SCAN against r²SCAN+rVV10": {"on_each_member's_sign": {"agree": 3, "disagree": 0}, "on_each_pair's_order": {"agree": 3, "disagree": 0}, "mean_difference": 0.373, "mean_absolute_difference_as_percent_of_the_mean_size": 11.6, "mean_absolute_difference_in_changes_between_members_as_percent_of_their_mean_size": 11.8}, "PBEsol against r²SCAN+rVV10": {"on_each_member's_sign": {"agree": 3, "disagree": 0}, "on_each_pair's_order": {"agree": 3, "disagree": 0}, "mean_difference": -0.133, "mean_absolute_difference_as_percent_of_the_mean_size": 11.0, "mean_absolute_difference_in_changes_between_members_as_percent_of_their_mean_size": 38.2}, "LDA against r²SCAN+rVV10": {"on_each_member's_sign": {"agree": 3, "disagree": 0}, "on_each_pair's_order": {"agree": 3, "disagree": 0}, "mean_difference": -0.15, "mean_absolute_difference_as_percent_of_the_mean_size": 13.0, "mean_absolute_difference_in_changes_between_members_as_percent_of_their_mean_size": 30.5}, "HSE06 against r²SCAN+rVV10": {"on_each_member's_sign": {"agree": 3, "disagree": 0}, "on_each_pair's_order": {"agree": 3, "disagree": 0}, "mean_difference": 0.197, "mean_absolute_difference_as_percent_of_the_mean_size": 6.1, "mean_absolute_difference_in_changes_between_members_as_percent_of_their_mean_size": 13.2}}}, {"quantity": "the tetragonal phase's mean static permittivity", "methods_and_checks": ["DFT, for one domain at 0 K, from structures that the learned potential PET-MAD proposed. Each functional has its own relaxations. Against measurements, the static permittivity of stress-free cells in r²SCAN+rVV10 had errors of −31 to +145% (8 values) in HfO2 and its alloys and −11 to +27% (6 values) in ZrO2 and its alloys."], "members": [{"member": "Al", "note": "In every method the tetragonal cell has distorted with the cell's own period, and only 35 to 43% of the Hf and Zr that could have eight bonds keep them. That can halve its permittivity.", "r²SCAN+rVV10": 30.6, "r²SCAN": 31.4, "PBEsol": 33.0, "LDA": 29.7, "HSE06": 31.7}, {"member": "La", "note": "In r²SCAN+rVV10, r²SCAN, PBEsol and HSE06 the tetragonal cell has distorted with the cell's own period, and only 67 to 79% of the Hf and Zr that could have eight bonds keep them. That can halve its permittivity.", "r²SCAN+rVV10": 40.1, "r²SCAN": 41.3, "PBEsol": 40.7, "LDA": 34.6, "HSE06": 35.8}, {"member": "Gd", "note": "In r²SCAN the tetragonal cell has distorted with the cell's own period, and only 51% of the Hf and Zr that could have eight bonds keep them. That can halve its permittivity. The other methods are in a less distorted form.", "r²SCAN+rVV10": 34.8, "r²SCAN": 29.6, "PBEsol": 36.7, "LDA": 32.3, "HSE06": 36.9}], "agreement": {"margin": 0.3, "all methods": {"on_each_member's_sign": {"agree": 3, "disagree": 0}, "on_each_pair's_order": {"agree": 1, "disagree": 2}}, "r²SCAN against r²SCAN+rVV10": {"on_each_member's_sign": {"agree": 3, "disagree": 0}, "on_each_pair's_order": {"agree": 2, "disagree": 1}, "mean_difference": -1.07, "mean_absolute_difference_as_percent_of_the_mean_size": 6.8, "mean_absolute_difference_in_changes_between_members_as_percent_of_their_mean_size": 67.4}, "PBEsol against r²SCAN+rVV10": {"on_each_member's_sign": {"agree": 3, "disagree": 0}, "on_each_pair's_order": {"agree": 3, "disagree": 0}, "mean_difference": 1.63, "mean_absolute_difference_as_percent_of_the_mean_size": 4.6, "mean_absolute_difference_in_changes_between_members_as_percent_of_their_mean_size": 18.9}, "LDA against r²SCAN+rVV10": {"on_each_member's_sign": {"agree": 3, "disagree": 0}, "on_each_pair's_order": {"agree": 3, "disagree": 0}, "mean_difference": -2.97, "mean_absolute_difference_as_percent_of_the_mean_size": 8.4, "mean_absolute_difference_in_changes_between_members_as_percent_of_their_mean_size": 48.4}, "HSE06 against r²SCAN+rVV10": {"on_each_member's_sign": {"agree": 3, "disagree": 0}, "on_each_pair's_order": {"agree": 2, "disagree": 1}, "mean_difference": -0.367, "mean_absolute_difference_as_percent_of_the_mean_size": 7.1, "mean_absolute_difference_in_changes_between_members_as_percent_of_their_mean_size": 67.4}}}, {"quantity": "the monoclinic phase's mean static permittivity", "methods_and_checks": ["DFT, for one domain at 0 K, from structures that the learned potential PET-MAD proposed. Each functional has its own relaxations. Against measurements, the static permittivity of stress-free cells in r²SCAN+rVV10 had errors of −31 to +145% (8 values) in HfO2 and its alloys and −11 to +27% (6 values) in ZrO2 and its alloys."], "members": [{"member": "Al", "r²SCAN+rVV10": 17.9, "r²SCAN": 18.2, "PBEsol": 19.3, "LDA": 18.0, "HSE06": 17.6}, {"member": "La", "r²SCAN+rVV10": 20.2, "r²SCAN": 19.9, "PBEsol": 20.2, "LDA": 20.6, "HSE06": 19.0}, {"member": "Gd", "r²SCAN+rVV10": 18.3, "r²SCAN": 18.6, "PBEsol": 19.0, "LDA": 18.1, "HSE06": 17.9}], "agreement": {"margin": 0.2, "all methods": {"on_each_member's_sign": {"agree": 3, "disagree": 0}, "on_each_pair's_order": {"agree": 2, "disagree": 1}}, "r²SCAN against r²SCAN+rVV10": {"on_each_member's_sign": {"agree": 3, "disagree": 0}, "on_each_pair's_order": {"agree": 3, "disagree": 0}, "mean_difference": 0.1, "mean_absolute_difference_as_percent_of_the_mean_size": 1.6, "mean_absolute_difference_in_changes_between_members_as_percent_of_their_mean_size": 26.1}, "PBEsol against r²SCAN+rVV10": {"on_each_member's_sign": {"agree": 3, "disagree": 0}, "on_each_pair's_order": {"agree": 2, "disagree": 1}, "mean_difference": 0.7, "mean_absolute_difference_as_percent_of_the_mean_size": 3.7, "mean_absolute_difference_in_changes_between_members_as_percent_of_their_mean_size": 60.9}, "LDA against r²SCAN+rVV10": {"on_each_member's_sign": {"agree": 3, "disagree": 0}, "on_each_pair's_order": {"agree": 2, "disagree": 0, "too_close_to_tell": 1}, "mean_difference": 0.1, "mean_absolute_difference_as_percent_of_the_mean_size": 1.2, "mean_absolute_difference_in_changes_between_members_as_percent_of_their_mean_size": 26.1}, "HSE06 against r²SCAN+rVV10": {"on_each_member's_sign": {"agree": 3, "disagree": 0}, "on_each_pair's_order": {"agree": 3, "disagree": 0}, "mean_difference": -0.633, "mean_absolute_difference_as_percent_of_the_mean_size": 3.4, "mean_absolute_difference_in_changes_between_members_as_percent_of_their_mean_size": 39.1}}}]}